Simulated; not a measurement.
{"formula": "SrMnZr2N4", "space_group": "Cmcm", "property": "electric field gradients and quadrupole couplings", "method": {"name": "r²SCAN", "program": "dft", "known_error": "In our tests on 74 crystals, none a known magnet or with a U, 83 quadrupole couplings lay typically 10% from the measured ones, but small ones can be far off, and in four salts with nearly degenerate d orbitals Fe's Mössbauer splittings were mostly 1.6 to 3 times too large."}, "notes": ["The gradients are for atoms at rest. Vzz is the tensor's principal value of largest size. A coupling is the size of eQVzz/h, for the isotope's tabulated quadrupole moment Q (Stone, IAEA, INDC(NDS)-0833, 2021). A site's number counts its element's sites in the structure's order.", "The gradients are those of the magnetic state, whose order, uneven filling of the orbitals or slight distortion can give a site a gradient or an asymmetry that the structure's symmetry forbids. Where it makes a site's atoms differ, the largest is given. An NQR line leaves out the hyperfine field of that order, which would split it.", "The remaining notes are on the crystal's structure and ground state.", "r²SCAN can give a metal moments that are too large, or that the real one lacks, and can choose the wrong order."], "caution": "Some of these results are doubtful; see the notes after them.", "structure": {"cell": {"a": 3.311, "b": 11.251, "c": 11.435}, "sites": [["Sr", "4c", 0, 0.1001, 0.25], ["Mn", "4c", 0, 0.8322, 0.25], ["Zr", "8f", 0, 0.3664, 0.0475], ["N", "4a", 0, 0, 0], ["N", "4c", 0, 0.4239, 0.25], ["N", "8f", 0, 0.2599, 0.6051]], "relaxed_in": "r²SCAN", "starting_structure": "a calculated one from the Alexandria database"}, "values": {"sites": {"Sr": {"Vzz_1e21_V_per_m2": -5.38, "asymmetry": 0.08, "isotope": "87Sr", "quadrupole_coupling_size_MHz": 39.7, "highest_NQR_line_MHz": 6.61}, "Mn": {"Vzz_1e21_V_per_m2": 2.36, "asymmetry": 0.97, "isotope": "55Mn", "quadrupole_coupling_size_MHz": 18.8, "highest_NQR_line_MHz": 5.01}, "Zr": {"Vzz_1e21_V_per_m2": 2.8, "asymmetry": 0.37, "isotope": "91Zr", "quadrupole_coupling_size_MHz": 11.9, "highest_NQR_line_MHz": 3.48}, "N1": {"Vzz_1e21_V_per_m2": -1.55, "asymmetry": 0.75, "isotope": "14N", "quadrupole_coupling_size_MHz": 0.764, "highest_NQR_line_MHz": 0.716}, "N2": {"Vzz_1e21_V_per_m2": 0.88, "asymmetry": 0.38, "isotope": "14N", "quadrupole_coupling_size_MHz": 0.434, "highest_NQR_line_MHz": 0.367}, "N3": {"Vzz_1e21_V_per_m2": 1.05, "asymmetry": 0.24, "isotope": "14N", "quadrupole_coupling_size_MHz": 0.519, "highest_NQR_line_MHz": 0.421}}}, "ground_state": {"method": "r²SCAN", "program": "dft", "energy_above_hull_meV_per_atom": 2, "magnetic_order": "antiferromagnetic"}, "notes_on_the_results": {"notes": ["By Löwdin's projections, Mn's d orbitals hold 5.48 electrons, and dxy + dx²−y² − (dxz + dyz)/2 − dz² is 0.00, with z along the axis of Vzz. These counts move charge from anions to cations, so they compare only between sites with like neighbours, and to about 0.03 electron. A positive imbalance makes Vzz more positive, but uneven p orbitals, which aren't counted, often outweigh it.", "At Sr, Zr, N1, N2 and N3, a coarser mesh of k-points may change the gradient by up to a quarter, or by 0.04 × 10²¹ V/m² where it is small.", "Where the asymmetry is near 1, Vzz's sign and axis say little.", "The remaining notes are on the crystal's structure and ground state.", "In its magnetic order, a distortion shifts atoms by up to 0.02 Å, which is averaged out in the structure that is given.", "The ground state's bands, in r²SCAN, touch or overlap only slightly, and that functional can close a real gap."]}, "run_times": {"this_property": ["r²SCAN single point with electric field gradients, 2 runs (32 atoms, spin-polarised): 44 s (126 k-points) and 1.7 min (240 k-points) on 16 vCPUs (Intel Xeon).", "r²SCAN single point (32 atoms, 288 k-points, spin-polarised): 65 s on 16 vCPUs (AMD EPYC).", "Together these used 56 vCPU-minutes."]}}